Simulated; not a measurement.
{"series": "dissociative adsorption, as the site changes (reaction: SiH₂Cl₂(g) → SiH₂Cl* + Cl*; crystal: Si; face: (001)-2×1; cover of the other sites: H; site's atoms: Si and Ge)", "what_changes": "the site", "about": "These values are gathered from the members' own records, and the series may have further members that aren't given here. A pair of members is compared in the methods that have both. The methods disagree on it if two put it in opposite orders, each by more than any stated margin, and it's otherwise too close to tell if one is within that margin. Signs are counted likewise. A percentage is null where the mean size is within the margin. Agreement between methods doesn't show that they're right.", "quantities": [{"quantity": "the barrier from the lowest earlier minimum on the surface to the saddle, in eV", "methods_and_checks": ["Plane-wave PAW DFT on slabs in the DFT code, with no zero-point terms. A learned potential proposed the structures, r²SCAN+rVV10 converged them, and any other method is a single point on those. This sort of step missed our check against measurements. Against 3 measured activation energies of hydrides' and HCl's sticking on Si(001) and Ge(001), with zero-point terms added and the lowest of our mechanisms for each, r²SCAN+rVV10 was off by 0.33 eV on average (98% of their mean size), and too low in each. On the same structures the error was 0.26 eV (77%) in HSE06-D3(BJ), 0.21 eV (62%) in rev-vdW-DF2, 0.19 eV (57%) in RPBE. An apparent activation energy of sticking is only a rough measure of the saddle's energy from the gas. RPBE has no dispersion term, so can put a state that dispersion binds, as it does a large adsorbed molecule, far too high. The methods' agreement is therefore also counted without it."], "members": [{"member": "at neighbouring atoms of two dimers in one row (bare Si and bare Ge)", "r²SCAN+rVV10": 0.08, "HSE06-D3(BJ)": 0.07, "rev-vdW-DF2": 0.14, "RPBE": 0.19}, {"member": "at the two atoms of one dimer (bare Si and bare Ge)", "r²SCAN+rVV10": 0.12, "HSE06-D3(BJ)": 0.12, "rev-vdW-DF2": 0.18, "RPBE": 0.17, "ωB97M-V": 0.21}], "agreement": {"margin": 0.03, "all methods but RPBE": {"on_each_member's_sign": {"agree": 2, "disagree": 0}, "on_each_pair's_order": {"agree": 1, "disagree": 0}}, "all methods": {"on_each_member's_sign": {"agree": 2, "disagree": 0}, "on_each_pair's_order": {"agree": 0, "disagree": 0, "too_close_to_tell": 1}}, "HSE06-D3(BJ) against r²SCAN+rVV10": {"on_each_member's_sign": {"agree": 2, "disagree": 0}, "on_each_pair's_order": {"agree": 1, "disagree": 0}, "mean_difference": -0.005, "mean_absolute_difference_as_percent_of_the_mean_size": 5.0, "mean_absolute_difference_in_changes_between_members_as_percent_of_their_mean_size": 25.0}, "rev-vdW-DF2 against r²SCAN+rVV10": {"on_each_member's_sign": {"agree": 2, "disagree": 0}, "on_each_pair's_order": {"agree": 1, "disagree": 0}, "mean_difference": 0.06, "mean_absolute_difference_as_percent_of_the_mean_size": 60.0, "mean_absolute_difference_in_changes_between_members_as_percent_of_their_mean_size": 0.0}, "RPBE against r²SCAN+rVV10": {"on_each_member's_sign": {"agree": 2, "disagree": 0}, "on_each_pair's_order": {"agree": 0, "disagree": 0, "too_close_to_tell": 1}, "mean_difference": 0.08, "mean_absolute_difference_as_percent_of_the_mean_size": 80.0, "mean_absolute_difference_in_changes_between_members_as_percent_of_their_mean_size": 150.0}}}, {"quantity": "the largest rise on the whole way from the reactants to the products, any desorption included, in eV", "methods_and_checks": ["Plane-wave PAW DFT on slabs in the DFT code, with no zero-point terms. A learned potential proposed the structures, r²SCAN+rVV10 converged them, and any other method is a single point on those. This sort of step missed our check against measurements. Against 3 measured activation energies of hydrides' and HCl's sticking on Si(001) and Ge(001), with zero-point terms added and the lowest of our mechanisms for each, r²SCAN+rVV10 was off by 0.33 eV on average (98% of their mean size), and too low in each. On the same structures the error was 0.26 eV (77%) in HSE06-D3(BJ), 0.21 eV (62%) in rev-vdW-DF2, 0.19 eV (57%) in RPBE. An apparent activation energy of sticking is only a rough measure of the saddle's energy from the gas. RPBE has no dispersion term, so can put a state that dispersion binds, as it does a large adsorbed molecule, far too high. The methods' agreement is therefore also counted without it."], "members": [{"member": "at neighbouring atoms of two dimers in one row (bare Si and bare Ge)", "r²SCAN+rVV10": 0.08, "HSE06-D3(BJ)": 0.07, "rev-vdW-DF2": 0.14, "RPBE": 0.24}, {"member": "at the two atoms of one dimer (bare Si and bare Ge)", "r²SCAN+rVV10": 0.12, "HSE06-D3(BJ)": 0.12, "rev-vdW-DF2": 0.18, "RPBE": 0.3, "ωB97M-V": 0.21}], "agreement": {"margin": 0.03, "all methods but RPBE": {"on_each_member's_sign": {"agree": 2, "disagree": 0}, "on_each_pair's_order": {"agree": 1, "disagree": 0}}, "all methods": {"on_each_member's_sign": {"agree": 2, "disagree": 0}, "on_each_pair's_order": {"agree": 1, "disagree": 0}}, "HSE06-D3(BJ) against r²SCAN+rVV10": {"on_each_member's_sign": {"agree": 2, "disagree": 0}, "on_each_pair's_order": {"agree": 1, "disagree": 0}, "mean_difference": -0.005, "mean_absolute_difference_as_percent_of_the_mean_size": 5.0, "mean_absolute_difference_in_changes_between_members_as_percent_of_their_mean_size": 25.0}, "rev-vdW-DF2 against r²SCAN+rVV10": {"on_each_member's_sign": {"agree": 2, "disagree": 0}, "on_each_pair's_order": {"agree": 1, "disagree": 0}, "mean_difference": 0.06, "mean_absolute_difference_as_percent_of_the_mean_size": 60.0, "mean_absolute_difference_in_changes_between_members_as_percent_of_their_mean_size": 0.0}, "RPBE against r²SCAN+rVV10": {"on_each_member's_sign": {"agree": 2, "disagree": 0}, "on_each_pair's_order": {"agree": 1, "disagree": 0}, "mean_difference": 0.17, "mean_absolute_difference_as_percent_of_the_mean_size": 170.0, "mean_absolute_difference_in_changes_between_members_as_percent_of_their_mean_size": 50.0}}}, {"quantity": "the saddle's energy from the gas, in eV", "methods_and_checks": ["Plane-wave PAW DFT on slabs in the DFT code, with no zero-point terms. A learned potential proposed the structures, r²SCAN+rVV10 converged them, and any other method is a single point on those. This sort of step missed our check against measurements. Against 3 measured activation energies of hydrides' and HCl's sticking on Si(001) and Ge(001), with zero-point terms added and the lowest of our mechanisms for each, r²SCAN+rVV10 was off by 0.33 eV on average (98% of their mean size), and too low in each. On the same structures the error was 0.26 eV (77%) in HSE06-D3(BJ), 0.21 eV (62%) in rev-vdW-DF2, 0.19 eV (57%) in RPBE. An apparent activation energy of sticking is only a rough measure of the saddle's energy from the gas. RPBE has no dispersion term, so can put a state that dispersion binds, as it does a large adsorbed molecule, far too high. The methods' agreement is therefore also counted without it."], "members": [{"member": "at neighbouring atoms of two dimers in one row (bare Si and bare Ge)", "r²SCAN+rVV10": -0.35, "HSE06-D3(BJ)": -0.54, "rev-vdW-DF2": -0.5, "RPBE": 0.24}, {"member": "at the two atoms of one dimer (bare Si and bare Ge)", "r²SCAN+rVV10": -0.31, "HSE06-D3(BJ)": -0.44, "rev-vdW-DF2": -0.23, "RPBE": 0.3, "ωB97M-V": -0.36}], "agreement": {"margin": 0.03, "all methods but RPBE": {"on_each_member's_sign": {"agree": 2, "disagree": 0}, "on_each_pair's_order": {"agree": 1, "disagree": 0}}, "all methods": {"on_each_member's_sign": {"agree": 0, "disagree": 2}, "on_each_pair's_order": {"agree": 1, "disagree": 0}}, "HSE06-D3(BJ) against r²SCAN+rVV10": {"on_each_member's_sign": {"agree": 2, "disagree": 0}, "on_each_pair's_order": {"agree": 1, "disagree": 0}, "mean_difference": -0.16, "mean_absolute_difference_as_percent_of_the_mean_size": 48.5, "mean_absolute_difference_in_changes_between_members_as_percent_of_their_mean_size": 150.0}, "rev-vdW-DF2 against r²SCAN+rVV10": {"on_each_member's_sign": {"agree": 2, "disagree": 0}, "on_each_pair's_order": {"agree": 1, "disagree": 0}, "mean_difference": -0.035, "mean_absolute_difference_as_percent_of_the_mean_size": 34.8, "mean_absolute_difference_in_changes_between_members_as_percent_of_their_mean_size": 575.0}, "RPBE against r²SCAN+rVV10": {"on_each_member's_sign": {"agree": 0, "disagree": 2}, "on_each_pair's_order": {"agree": 1, "disagree": 0}, "mean_difference": 0.6, "mean_absolute_difference_as_percent_of_the_mean_size": 181.8, "mean_absolute_difference_in_changes_between_members_as_percent_of_their_mean_size": 50.0}}}, {"quantity": "the adsorption energy, in eV", "methods_and_checks": ["Plane-wave PAW DFT on slabs in the DFT code, with no zero-point terms. A learned potential proposed the structures, r²SCAN+rVV10 converged them, and any other method is a single point on those. This sort of step missed our check against measurements. Against 3 measured activation energies of hydrides' and HCl's sticking on Si(001) and Ge(001), with zero-point terms added and the lowest of our mechanisms for each, r²SCAN+rVV10 was off by 0.33 eV on average (98% of their mean size), and too low in each. On the same structures the error was 0.26 eV (77%) in HSE06-D3(BJ), 0.21 eV (62%) in rev-vdW-DF2, 0.19 eV (57%) in RPBE. An apparent activation energy of sticking is only a rough measure of the saddle's energy from the gas. RPBE has no dispersion term, so can put a state that dispersion binds, as it does a large adsorbed molecule, far too high. The methods' agreement is therefore also counted without it."], "members": [{"member": "at neighbouring atoms of two dimers in one row (bare Si and bare Ge)", "r²SCAN+rVV10": -0.43, "HSE06-D3(BJ)": -0.61, "rev-vdW-DF2": -0.64, "RPBE": 0.04}, {"member": "at the two atoms of one dimer (bare Si and bare Ge)", "r²SCAN+rVV10": -0.43, "HSE06-D3(BJ)": -0.56, "rev-vdW-DF2": -0.42, "RPBE": 0.13, "ωB97M-V": -0.58}], "agreement": {"margin": 0.03, "all methods but RPBE": {"on_each_member's_sign": {"agree": 2, "disagree": 0}, "on_each_pair's_order": {"agree": 0, "disagree": 0, "too_close_to_tell": 1}}, "all methods": {"on_each_member's_sign": {"agree": 0, "disagree": 2}, "on_each_pair's_order": {"agree": 0, "disagree": 0, "too_close_to_tell": 1}}, "HSE06-D3(BJ) against r²SCAN+rVV10": {"on_each_member's_sign": {"agree": 2, "disagree": 0}, "on_each_pair's_order": {"agree": 0, "disagree": 0, "too_close_to_tell": 1}, "mean_difference": -0.155, "mean_absolute_difference_as_percent_of_the_mean_size": 36.0, "mean_absolute_difference_in_changes_between_members_as_percent_of_their_mean_size": null}, "rev-vdW-DF2 against r²SCAN+rVV10": {"on_each_member's_sign": {"agree": 2, "disagree": 0}, "on_each_pair's_order": {"agree": 0, "disagree": 0, "too_close_to_tell": 1}, "mean_difference": -0.1, "mean_absolute_difference_as_percent_of_the_mean_size": 25.6, "mean_absolute_difference_in_changes_between_members_as_percent_of_their_mean_size": null}, "RPBE against r²SCAN+rVV10": {"on_each_member's_sign": {"agree": 0, "disagree": 2}, "on_each_pair's_order": {"agree": 0, "disagree": 0, "too_close_to_tell": 1}, "mean_difference": 0.515, "mean_absolute_difference_as_percent_of_the_mean_size": 119.8, "mean_absolute_difference_in_changes_between_members_as_percent_of_their_mean_size": null}}}, {"quantity": "the reaction energy, in eV", "methods_and_checks": ["Plane-wave PAW DFT on slabs in the DFT code, with no zero-point terms. A learned potential proposed the structures, r²SCAN+rVV10 converged them, and any other method is a single point on those. This sort of step missed our check against measurements. Against 3 measured activation energies of hydrides' and HCl's sticking on Si(001) and Ge(001), with zero-point terms added and the lowest of our mechanisms for each, r²SCAN+rVV10 was off by 0.33 eV on average (98% of their mean size), and too low in each. On the same structures the error was 0.26 eV (77%) in HSE06-D3(BJ), 0.21 eV (62%) in rev-vdW-DF2, 0.19 eV (57%) in RPBE. An apparent activation energy of sticking is only a rough measure of the saddle's energy from the gas. RPBE has no dispersion term, so can put a state that dispersion binds, as it does a large adsorbed molecule, far too high. The methods' agreement is therefore also counted without it."], "members": [{"member": "at neighbouring atoms of two dimers in one row (bare Si and bare Ge)", "r²SCAN+rVV10": -2.36, "HSE06-D3(BJ)": -2.59, "rev-vdW-DF2": -2.33, "RPBE": -1.61}, {"member": "at the two atoms of one dimer (bare Si and bare Ge)", "r²SCAN+rVV10": -2.19, "HSE06-D3(BJ)": -2.37, "rev-vdW-DF2": -1.95, "RPBE": -1.28, "ωB97M-V": -2.34}], "agreement": {"margin": 0.03, "all methods but RPBE": {"on_each_member's_sign": {"agree": 2, "disagree": 0}, "on_each_pair's_order": {"agree": 1, "disagree": 0}}, "all methods": {"on_each_member's_sign": {"agree": 2, "disagree": 0}, "on_each_pair's_order": {"agree": 1, "disagree": 0}}, "HSE06-D3(BJ) against r²SCAN+rVV10": {"on_each_member's_sign": {"agree": 2, "disagree": 0}, "on_each_pair's_order": {"agree": 1, "disagree": 0}, "mean_difference": -0.205, "mean_absolute_difference_as_percent_of_the_mean_size": 9.0, "mean_absolute_difference_in_changes_between_members_as_percent_of_their_mean_size": 29.4}, "rev-vdW-DF2 against r²SCAN+rVV10": {"on_each_member's_sign": {"agree": 2, "disagree": 0}, "on_each_pair's_order": {"agree": 1, "disagree": 0}, "mean_difference": 0.135, "mean_absolute_difference_as_percent_of_the_mean_size": 5.9, "mean_absolute_difference_in_changes_between_members_as_percent_of_their_mean_size": 123.5}, "RPBE against r²SCAN+rVV10": {"on_each_member's_sign": {"agree": 2, "disagree": 0}, "on_each_pair's_order": {"agree": 1, "disagree": 0}, "mean_difference": 0.83, "mean_absolute_difference_as_percent_of_the_mean_size": 36.5, "mean_absolute_difference_in_changes_between_members_as_percent_of_their_mean_size": 94.1}}}]}